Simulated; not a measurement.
{"formula": "Pd3PtCu6", "space_group": "P2_1/m", "property": "electric field gradients and quadrupole couplings", "method": {"name": "r²SCAN", "program": "dft", "known_error": "In our tests on 74 crystals, 83 quadrupole couplings of various elements lay typically 10% from the measured ones, and within 25% four times in five, though small ones can be far off."}, "notes": ["Spin–orbit coupling is left out, which can move the gradients at and beside Pt. In our tests it moved some heavy elements' by next to nothing, and Bi's in Bi₂Se₃ by over half."], "caution": "Some of these results are doubtful; see the notes after them.", "structure": {"cell": {"a": 7.25, "b": 4.184, "c": 8.861, "beta": 105.55}, "sites": [["Pd", "2e", 0.0496, 0.25, 0.4008], ["Pd", "2e", 0.2504, 0.25, 0.0026], ["Pd", "2e", 0.85, 0.25, 0.8004], ["Pt", "2e", 0.45, 0.25, 0.604], ["Cu", "2e", 0.1561, 0.25, 0.7058], ["Cu", "2e", 0.3544, 0.25, 0.2998], ["Cu", "2e", 0.5454, 0.25, 0.9034], ["Cu", "2e", 0.6472, 0.25, 0.1995], ["Cu", "2e", 0.748, 0.25, 0.4945], ["Cu", "2e", 0.9418, 0.25, 0.103]], "relaxed_in": "r²SCAN", "starting_structure": "a calculated one from the Alexandria database"}, "values": {"sites": null}, "ground_state": {"method": "r²SCAN", "program": "dft", "energy_above_hull_meV_per_atom": 15, "magnetic_order": "none"}, "notes_on_the_results": {"notes": ["The gradients are for atoms at rest. Vzz is the tensor's principal value of largest size, in 10²¹ V/m², and η its asymmetry. A site's number counts its element's sites in the structure's order. None is given as a value, since a gradient at Pt didn't settle.", "The gradient at Pt didn't settle, since its Vzz of about −1.40 changes by 0.41 on a coarser mesh of k-points.", "Vzz at other sites: Pd1 +0.93, Pd2 +0.41, Pd3 −0.57, Cu1 −0.81 (with η = 0.83, so of unsure sign), Cu2 +0.81, Cu3 +0.66, Cu4 −0.24, Cu5 +0.86, Cu6 +0.87. Vzz at Pd2, Pd3 and Cu4 is unsure, since it changes much with the k-points.", "At another element's site that isn't called unsure, a coarser mesh of k-points may change the gradient by up to a quarter, or by 0.04 × 10²¹ V/m² where it is small."]}, "run_times": {"this_property": ["r²SCAN single point with electric field gradients, 2 runs (20 atoms, 800 eV cutoff): 2.8 min (320 k-points) and 6.9 min (756 k-points) on 16 vCPUs (Intel Xeon)."]}}